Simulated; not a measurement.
{"formula": "LaAg5S4", "space_group": "C2/m", "property": "large polarons", "method": {"name": "r²SCAN, by Fröhlich's model and Feynman's solution of it, from the band masses, the Born charges and the vibrations at Γ", "program": "dft", "known_error": "In our tests on six simple semiconductors and halides, the electrons' coupling lay within 20% of the value that follows from measurements in five (listed by Devreese, arXiv:cond-mat/0004497) and was half of it in CuCl (whose measured phonon we took from memory), and holes, edges of d or f bands and compounds of Pb, Bi or Po weren't tested."}, "notes": ["The remaining notes are on the crystal's structure and ground state.", "r²SCAN puts Cu's and Ag's filled d levels too high, so such a compound's gap is typically 0.6 to 1.1 eV too narrow, and can close."], "caution": "Some of these results are doubtful; see the notes after them.", "structure": {"cell": {"a": 8.185, "b": 14.099, "c": 4.257, "beta": 115.2}, "sites": [["Ag", "2a", 0, 0, 0], ["Ag", "8j", 0.2313, 0.3207, 0.2184], ["La", "2d", 0, 0.5, 0.5], ["S", "4h", 0, 0.2929, 0.5], ["S", "4i", 0.2349, 0, 0.7881]], "relaxed_in": "r²SCAN", "starting_structure": "a calculated one from the Alexandria database"}, "values": {"electron_frohlich_coupling": null, "electron_polaron_binding_meV": null, "electron_polaron_mass_m_e": null, "hole_frohlich_coupling": null, "hole_polaron_binding_meV": null, "hole_polaron_mass_m_e": null, "mean_longitudinal_polar_phonon_meV": null}, "ground_state": {"method": "r²SCAN", "program": "dft", "energy_above_hull_meV_per_atom": 56, "magnetic_order": "none"}, "notes_on_the_results": {"notes": ["A vibration at Γ is imaginary, at 32i cm⁻¹, so the crystal would distort. That vibration's kinetic energy is 44% Ag, 28% La and 28% S. The model can't be solved with that vibration. ε∞, which doesn't depend on the vibrations, is 8.23."]}, "run_times": {"this_property": ["r²SCAN DFPT Γ-point phonons, permittivity and Born charges with their ground state (10 atoms, 192 k-points, further k-points of its own for the field's response): 2.4 min on 16 vCPUs (Intel Xeon).", "r²SCAN DFPT Γ-point phonons with their ground state (10 atoms, 735 k-points): 4.1 min on 16 vCPUs (Intel Xeon).", "r²SCAN single point with band energies, 2 runs (10 atoms, 120 k-points): 17 s (bands at 105 k-points) and 23 s (bands at 196 k-points) on 16 vCPUs (Intel Xeon).", "Together these used 1.9 vCPU-hours."]}}